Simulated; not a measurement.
{"step": "CH3CHCHC* → CH3CCHC* + H*", "face": "Rh(100)", "about": "Part of a network of reactions for the thermal atomic layer deposition of Rh on itself. The slab was cut from the crystal at rev-vdW-DF2's lattice (a = 3.811 Å), and is 7.6 Å thick, with its lowest 60% of atoms held. In rev-vdW-DF2 its surface energy is 14% above that of the lowest face that was tried, (111). In rev-vdW-DF2's tests of this slab with Cl, CO and an adatom, a finer k-mesh than the energies' moved an energy of adsorption by up to 0.01 eV (0.6%), a wider cell (where the site was the same) by 0.007 eV (0.4%), and more held layers by 0.02 eV (1.1%), where the percentages are of those energies' mean size.", "method": "Plane-wave PAW DFT in our DFT code. rev-vdW-DF2 made the structures and vibrations, from starts that learned potentials proposed, and r²SCAN+rVV10, optB88-vdW and RPBE are single points on those structures. optB88-vdW is close kin to rev-vdW-DF2, so their agreement shows little, and RPBE has no dispersion, so it binds large fragments too weakly. A star marks what is adsorbed. Each fragment is alone in its cell on a clean face, where a film that grows is crowded and rough. Energies are electronic, with no zero-point energy unless they say so. The slab is Rh80, with its lowest 48 atoms held, in a cell of 1.16 nm² by 25 Å, with a dipole correction. Its k-mesh is 2×2 shifted for structures and 3×3 for energies, which are extrapolated from a Gaussian smearing of 0.2 eV. Each energy had a search for lower electronic states. rev-vdW-DF2's also tested for a magnet, and the other methods have spin only where it found one. Wavenumbers are with the slab held still, so by the reduced mass the stretch of a bond to one of its atoms is too low, by up to about half where that atom is much the lighter. Reactants and products are each at their lowest found, and apart, from runs that aren't among those timed here. Atoms count as bonded within 1.22 times the sum of their covalent radii plus 0.1 Å, and hollows of different stacking aren't told apart.", "search": "The learned potential PET-MAD began 18 scans and 40 guesses with the bonds half made, and refined the lowest, which it also tried at 24 other places. Another learned potential climbed from 32 copies of the lowest tops. DFT tried 4 of the lowest paths, and a lower one may exist. Moves between sites and conformers are taken to be faster than the step. One calculator jumped between all these structures, which is the likely cause of any warning on its trajectory's energy.", "known_errors": ["Against 15 barriers of small molecules on Ru, Rh, Ir and NiAl, derived from measurements (three are those of functionals that match molecular beams, one of them RPBE), the mean absolute error was 0.41 eV (46% of the mean size) in rev-vdW-DF2, 0.50 (55%) in r²SCAN+rVV10, 0.35 (39%) in optB88-vdW and 0.16 (18%) in RPBE. On average rev-vdW-DF2 put the 7 from the gas 0.56 eV (77%) too low, the 5 splittings on the surface 0.29 eV (31%) too low and the 3 recombinations 0.28 eV (22%) too high. In rev-vdW-DF2, 29 differences between them of over 0.2 eV (0.87 on average) were 58% off, and 86% had the right sign. So rev-vdW-DF2 missed our pass mark (0.2 eV and 25%, with differences under 50% off and 85% right in sign). RPBE met it. Trends between faces are barely tested. No measured case had a halogen, a precursor or a large ligand, or was on Mo or a silicide.", "A random 162 steps were searched again on PET-MAD alone, about three times as hard and from another seed. In rev-vdW-DF2 its top was over 0.1 eV lower (about 14% of a typical barrier) in 24, and that much higher in 11. Only 10 of the lower ones were converged saddles that lead to the products, and those were at most 0.5 eV lower.", "As a test of the program alone, VASP made r²SCAN+rVV10 single points on the same structures for 1099 steps of smaller fragments without spin. Its barriers differed from our DFT code's by a mean 0.004 eV (0.6% of their mean size), and by at most 0.03."], "outcome": "The top is a saddle that was converged on DFT's forces, with a negative curvature along its mode. DFT relaxations from its two sides gave the structures before and after it. Those could stop at 0.05 eV/Å, so either may be a shelf and no true minimum.", "top_above_the_reactants_eV": {"rev-vdW-DF2": 0.75, "r²SCAN+rVV10": 0.72, "optB88-vdW": 0.79, "RPBE": 0.92, "range": "0.20 eV, 25% of their mean size (0.07 eV without RPBE)"}, "reaction_energy_eV": {"rev-vdW-DF2": 0.12, "r²SCAN+rVV10": 0.03, "optB88-vdW": 0.17, "RPBE": 0.31, "range": "0.28 eV, 178% of their mean size (0.14 eV without RPBE)", "signs": "too near zero to tell"}, "rates": {"about": "By transition-state theory, at kT/h over the highest in free energy of the top and the two sides, with no tunnelling, diffusion or count of equivalent paths. Where two fragments meet, a constant is per site, and is to be multiplied by both coverages. The adsorbate's atoms vibrate harmonically on a rigid slab, with imaginary modes and those under 50 cm⁻¹ raised to that, which understates the entropy of what is loosely bound.", "°C": [200, 300, 400], "forward": {"rev-vdW-DF2_zero_point_change_to_the_top_eV": -0.15, "rev-vdW-DF2_prefactor_over_the_top_at_300_°C_per_s": "3.5e+12", "log10_rate_constant_per_s": {"rev-vdW-DF2": [6.0, 7.2, 8.0], "r²SCAN+rVV10": [6.3, 7.5, 8.3], "optB88-vdW": [5.6, 6.9, 7.7], "RPBE": [4.3, 5.8, 6.8], "range": [2.0, 1.7, 1.5], "range_without_RPBE": [0.7, 0.6, 0.6]}}, "backward": {"rev-vdW-DF2_zero_point_change_to_the_top_eV": 0.02, "rev-vdW-DF2_prefactor_over_the_top_at_300_°C_per_s": "4.2e+12", "log10_rate_constant_per_s": {"rev-vdW-DF2": [5.6, 6.9, 7.7], "r²SCAN+rVV10": [5.0, 6.3, 7.3], "optB88-vdW": [5.7, 7.0, 7.8], "RPBE": [6.0, 7.1, 8.0], "range": [1.0, 0.8, 0.7], "range_without_RPBE": [0.7, 0.7, 0.5]}}}, "in_rev-vdW-DF2": {"apart": {"CH3CHCHC*": "C to 4 Rh; C to 1 Rh (×2)", "CH3CCHC*": "C to 3 Rh; C to 1 Rh; C to 2 Rh", "H*": "H to 2 Rh"}, "along_the_path": {"before": {"eV_against_the_top_on_the_structures_mesh": -0.74, "parting_C4–H5_Å": 1.1, "bonded": "C to 4 Rh; C to 1 Rh (×2)"}, "top": {"eV_against_the_top_on_the_structures_mesh": 0.0, "parting_C4–H5_Å": 1.51, "bonded": "C to 3 Rh; C to 1 Rh; C to 2 Rh; H to 1 Rh"}, "after": {"eV_against_the_top_on_the_structures_mesh": -0.63, "parting_C4–H5_Å": 2.68, "bonded": "C to 3 Rh; C to 1 Rh; C to 2 Rh; H to 2 Rh"}}, "at_the_top": {"bonds_to_the_slab_Å": {"C1–Rh(s)": [1.9, 1.93, 2.51], "C2–Rh(s)": [2.2], "C4–Rh(s)": [2.09, 2.22], "H5–Rh(s)": [1.62]}, "own_bonds_Å": {"C1–C2": 1.43, "C2–H3": 1.1, "C2–C4": 1.43, "C4–C6": 1.51, "C6–H7": 1.1, "C6–H8": 1.11, "C6–H9": 1.1}, "bader_charge_e": -0.35, "bader_charges_e": {"C1": -0.29, "C2": -0.07, "H3": 0.07, "C4": -0.17, "H5": 0.01, "C6": 0.03, "H7": 0.03, "H8": 0.01, "H9": 0.03}, "work_function_eV": {"clean": 5.37, "with_it": 4.78}, "d_band_centre_of_the_bonded_atoms_when_clean_eV": -1.69, "largest_move_of_a_slab_atom_Å": 0.24, "wavenumbers_cm-1": "756i 115 122 158 206 297 380 395 425 507 576 642 781 925 980 1043 1128 1222 1344 1346 1397 1403 1870 2867 2938 2986 3020", "structure_Å": "C1 0.00 0.00 1.21; C2 -0.35 -1.10 2.05; H3 -1.08 -0.98 2.86; C4 0.35 -2.31 1.81; H5 1.84 -2.02 1.78; C6 0.25 -3.47 2.77; H7 0.93 -3.31 3.63; H8 0.54 -4.43 2.30; H9 -0.78 -3.56 3.15; Rh(s) 1.45 0.69 0.14; Rh(s) -1.15 -2.00 0.21; Rh(s) -1.27 0.83 0.07; Rh(s) 1.62 -2.07 0.17"}}, "run_times": ["a search for a fragment's poses with the learned potential PET-MAD (89 atoms): 787 s on 16 vCPUs (Intel Xeon).", "a search for a step's saddles with the learned potential PET-MAD (89 atoms): 1,194 s on 16 vCPUs (Intel Xeon).", "rev-vdW-DF2 search for a saddle and its ends in our DFT code, with the learned potential PET-MAD choosing the steps, 2 runs (89 atoms): 665 to 1,024 s each on 16 vCPUs (AMD EPYC).", "rev-vdW-DF2 relaxation of a slab in our DFT code (80 atoms): 67 s on 16 vCPUs (Intel Xeon).", "rev-vdW-DF2 single point on a slab in our DFT code, with a search for lower electronic states, 3 runs (80 to 89 atoms): 36 to 830 s each on 16 vCPUs (AMD EPYC, Intel Xeon).", "r²SCAN+rVV10 single point on a slab in our DFT code, with a search for lower electronic states, 2 runs (80 to 89 atoms): 157 to 561 s each on 16 vCPUs (AMD EPYC, Intel Xeon).", "optB88-vdW single point on a slab in our DFT code, with a search for lower electronic states, 2 runs (80 to 89 atoms): 98 to 129 s each on 16 vCPUs (AMD EPYC, Intel Xeon).", "RPBE single point on a slab in our DFT code, with a search for lower electronic states, 2 runs (80 to 89 atoms): 60 to 153 s each on 16 vCPUs (Intel Xeon).", "searches for saddles and their ends with a learned potential, and not DFT (89 atoms): 12 s on one shared H100.", "rev-vdW-DF2 force constants of an adsorbate by finite differences in our DFT code, 2 runs (89 atoms): 963 to 2,003 s each on 16 vCPUs (Intel Xeon)."]}